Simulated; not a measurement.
{"formula": "Na2SrPuBr8", "space_group": "P2/m", "property": "orbital make-up of the electronic states", "method": {"name": "r²SCAN+U (U = 1 eV on Pu), with Löwdin's projections of the states", "program": "dft", "known_error": "We haven't tested it with a U on an f shell, and without a U another choice of orbitals often changes a share by 10 to 60% of itself, and typically moves a centre by 0.1 eV, or by 0.3 for an early metal's d and 0.7 for a metal's p."}, "notes": ["The DFT code projects the states on free atoms' orbitals, made orthogonal by Löwdin's method, and our own script averages over energy, so counts and shares are approximate.", "A shell's centre is the mean energy of the middle 80% of its filled states, over all its element's atoms, and its marks are the means around their 10% and 90% points. Its count includes its share of the bonds, so a formally empty shell has one too.", "Energies are from the valence-band top, and states are counted down to −12 eV, or −17 for Pu 6d and Br 4p. A shell may have gaps between its marks, so its centre is a mean and needn't be a level. Weight in a distant band can pull a mark far out, and the centre too.", "The U lowers the filled states of the shell that it acts on and raises the empty ones, so these figures depend on its size.", "In reality the 5f states of Pu are much changed by spin–orbit coupling and by correlation, which are left out, so their figures are only a rough guide.", "The shares of the highest filled and the lowest empty state are means over any states that are degenerate with them. Those within 0.3 eV can differ, since a flatter band nearby can outweigh that state.", "The rest of the states lies in shells that aren't named, such as most elements' outer s, or in no orbital, as between the atoms. Most metals' empty p shells aren't projected on, so their neighbours' counts and shares take in part of that weight.", "The empty d shell of Sr is projected on for the shares, and not for the counts.", "The d shells of Sr and Pu are wide enough to take in part of the neighbours' states, so their weight in the filled states can be too high.", "These states are calculated without spin–orbit coupling, which would split Br 4p.", "The remaining notes are on the crystal's structure and ground state.", "r²SCAN+U can choose the wrong magnetic order, or give one to a crystal that really has none."], "caution": "The crystal's structure or ground state is in some doubt; see the notes after the results.", "structure": {"cell": {"a": 6.652, "b": 8.98, "c": 7.006, "beta": 91.68}, "sites": [["Na", "2i", 0, 0.2393, 0], ["Sr", "1g", 0.5, 0, 0.5], ["Pu", "1h", 0.5, 0.5, 0.5], ["Br", "2m", 0.228, 0, 0.163], ["Br", "2n", 0.2484, 0.5, 0.1789], ["Br", "4o", 0.2695, 0.2745, 0.6554]], "relaxed_in": "r²SCAN+U (U = 1 eV on Pu)", "starting_structure": "a calculated one from the Alexandria database"}, "values": {"filled_shells": {"Pu 6d": {"electrons_per_atom": 2.3, "centre_eV": null, "lower_mark_eV": null, "upper_mark_eV": -1.9}, "Pu 5f": {"electrons_per_atom": 4.9, "centre_eV": -2.32, "lower_mark_eV": -2.8, "upper_mark_eV": -1.0}, "Br 4p": {"electrons_per_atom": 5.5, "centre_eV": -1.45, "lower_mark_eV": -2.7, "upper_mark_eV": -0.4}}, "shares_within_0.3_eV_of_the_valence_band_top_percent": {"Br 4p": 97, "Sr 4d": 2, "Pu 5f": 1, "the rest": 1}, "shares_within_0.3_eV_of_the_conduction_band_bottom_percent": {"Pu 5f": 81, "Br 4p": 18, "the rest": 1}, "shares_of_the_highest_filled_state_percent": {"Br 4p": 96, "Pu 5f": 3, "the rest": 1}, "shares_of_the_lowest_empty_state_percent": {"Pu 5f": 88, "Br 4p": 10, "the rest": 2}, "other_spins_edge_below_the_valence_band_top_eV": 0.01, "other_spins_edge_above_the_conduction_band_bottom_eV": 1.32, "top_and_bottom_have_opposite_spins": false}, "ground_state": {"method": "r²SCAN+U", "program": "dft", "energy_above_hull_meV_per_atom": 47, "magnetic_order": "ferromagnetic", "kind_of_order_is_decided_in_this_method": false}, "notes_on_the_results": {"notes": ["Part of Pu 6d lies far down, among the s bands, which pull its lower mark down to −14.0 eV, and can pull its centre too, which comes out at −4.53 eV, so neither is given as a value.", "The remaining notes are on the crystal's structure and ground state.", "The ground state's moments on plutonium are the spins alone, without the orbital moments that spin–orbit coupling brings. The real moments on plutonium, and their order, may be quite different, or they may vanish.", "The magnetic order is undecided, since the lowest states are too close to rank with confidence.", "The electrons with a U may settle in several states, and this is the lowest that a search found in this cell."]}, "run_times": {"this_property": ["r²SCAN+U single point with density of states, 2 runs (12 atoms, 80 k-points, 504-point k-mesh for the density of states, spin-polarised): 88 s to 1.9 min each on 16 vCPUs (Intel Xeon).", "Of these, the runs added for the analysis of the shells (methods run: r²SCAN+U) used 23 vCPU-minutes.", "Of these, the runs added for the analysis of the band edges (methods run: r²SCAN+U) used 30 vCPU-minutes.", "A calculation may also rest on runs that weren't added for it."]}}